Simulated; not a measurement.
{"formula": "Eu2BN2Br", "space_group": "R-3m", "property": "a calculation that gave no result", "of": {"calculation": "magnetocrystalline anisotropy", "settings": {"functional": "r2SCAN", "self-consistent": true}}, "method": {"name": "magnetocrystalline anisotropy, for the crystal as relaxed in r²SCAN", "program": "dft"}, "notes": ["The remaining notes are on the crystal's structure and ground state.", "r²SCAN can make the volume of a compound of divalent Eu 5% too small.", "r²SCAN puts europium's filled 4f states too high, so the real gap may be much wider than r²SCAN's.", "r²SCAN can choose the wrong magnetic order, or give one to a crystal that really has none."], "caution": "The crystal's structure or ground state is in some doubt; see the notes after the results.", "structure": {"cell": {"a": 4.025, "c": 26.604}, "sites": [["Eu", "6c", 0, 0, 0.2513], ["B", "3a", 0, 0, 0], ["N", "6c", 0, 0, 0.0505], ["Br", "3b", 0, 0, 0.5]], "relaxed_in": "r²SCAN", "starting_structure": "a calculated one from the Materials Project"}, "ground_state": {"method": "r²SCAN", "program": "dft", "energy_above_hull_meV_per_atom": 0, "magnetic_order": "ferromagnetic", "kind_of_order_is_decided_in_this_method": false}, "notes_on_the_results": {"notes": ["The anisotropy is not settled, since in the self-consistent runs with spin–orbit coupling it has next to no gap. Second variation gives K = 1.29 MJ/m³, which isn't given as a value. Spin–orbit coupling is added to the collinear state by second variation. In r²SCAN the spin moments within atomic spheres are Eu 6.70, N −0.03 μB. The net spin moment gives μ₀M = 1.31 T. Without spin–orbit coupling, and on a rough k-mesh, the gap is about 0.1 eV. The finest k-mesh has 3,267 points, with 78 empty bands and a smearing of 0.05 eV.", "The remaining notes are on the crystal's structure and ground state.", "The magnetic order is undecided, since the lowest states are too close to rank with confidence.", "The gap depends on the order: in r²SCAN and on the same k-points, another state, with opposed spins and no net moment, has a gap that is 0.10 eV wider."]}, "run_times": {"this_calculation": ["r²SCAN single point with force-theorem magnetic anisotropy, 2 runs (6 atoms, 121 k-points, spin-polarised): 21 s and 48 s (968-point k-mesh for the non-self-consistent bands) on 4 vCPUs (AMD EPYC).", "r²SCAN single point with force-theorem magnetic anisotropy (6 atoms, 121 k-points, 3,267-point k-mesh for the non-self-consistent bands, spin-polarised): 32 s on 16 vCPUs (AMD EPYC).", "pymatgen, Ewald sums of magnetic dipoles: 1 s on 4 vCPUs (Intel Xeon).", "r²SCAN+SOC single point (6 atoms, 968 k-points): 93 s on 16 vCPUs (AMD EPYC).", "Together these used 38 vCPU-minutes."]}}